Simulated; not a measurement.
{"formula": "TiPtCu2Zn", "space_group": "P2_1/m", "property": "electric field gradients and quadrupole couplings", "method": {"name": "r²SCAN", "program": "dft", "known_error": "These runs use's own PAW data, which differ from the ground state's."}, "notes": ["The gradients are for atoms at rest. Vzz is the tensor's principal value of largest size. A coupling is the size of eQVzz/h, for the isotope's tabulated quadrupole moment Q (Stone, IAEA, INDC(NDS)-0833, 2021). A site's number counts its element's sites in the structure's order.", "Spin–orbit coupling is left out, which can move the gradients at and beside Pt. In our tests it moved some heavy elements' by next to nothing, and Bi's in Bi₂Se₃ by over half.", "We haven't compared a gradient at Pt with measurement, so the known error doesn't cover it."], "caution": "Some of these results are doubtful; see the notes after them.", "structure": {"cell": {"a": 4.663, "b": 4.407, "c": 6.989, "beta": 109.28}, "sites": [["Ti", "2e", 0.2376, 0.25, 0.2087], ["Pt", "2e", 0.0689, 0.25, 0.8025], ["Cu", "2e", 0.4583, 0.25, 0.6005], ["Cu", "2e", 0.8381, 0.25, 0.4059], ["Zn", "2e", 0.6524, 0.25, 0.9983]], "relaxed_in": "r²SCAN", "starting_structure": "a calculated one from the Alexandria database"}, "values": {"sites": {"Ti": {"Vzz_1e21_V_per_m2": 2.49, "asymmetry": 0.55, "isotope": "49Ti", "quadrupole_coupling_size_MHz": 14.9, "highest_NQR_line_MHz": 3.09}, "Pt": {"Vzz_1e21_V_per_m2": -6.17, "asymmetry": 0.2, "Vzz_axis": "along its bonds to Cu and Zn"}, "Cu1": {"Vzz_1e21_V_per_m2": -3.29, "asymmetry": 0.85, "isotope": "63Cu", "quadrupole_coupling_size_MHz": 17.5, "highest_NQR_line_MHz": 9.77}, "Cu2": {"Vzz_1e21_V_per_m2": 3.63, "asymmetry": 0.6, "isotope": "63Cu", "quadrupole_coupling_size_MHz": 19.3, "highest_NQR_line_MHz": 10.2}, "Zn": {"Vzz_1e21_V_per_m2": -1.9, "asymmetry": 0.25, "isotope": "67Zn", "quadrupole_coupling_size_MHz": 5.61, "highest_NQR_line_MHz": 1.66}}}, "ground_state": {"method": "r²SCAN", "program": "dft", "energy_above_hull_meV_per_atom": 84, "magnetic_order": "none"}, "notes_on_the_results": {"notes": ["By Löwdin's projections in the DFT code, Pt's d orbitals hold 9.09 electrons, and dxy + dx²−y² − (dxz + dyz)/2 − dz² is −0.02, with z along the axis of Vzz. These counts move charge from anions to cations, so they compare only between sites with like neighbours, and to about 0.03 electron. A positive imbalance makes Vzz more positive, but uneven p orbitals, which aren't counted, often outweigh it.", "The gradient at Pt is what is left of large parts that cancel.", "At Ti, Cu1, Cu2 and Zn, a coarser mesh of k-points may change the gradient by up to a quarter, or by 0.04 × 10²¹ V/m² where it is small.", "Where the asymmetry is near 1, Vzz's sign and axis say little."]}, "run_times": {"this_property": ["r²SCAN single point with electric field gradients (10 atoms, 2,940 k-points): 58 s on 16 vCPUs (Intel Xeon).", "r²SCAN single point with electric field gradients on a coarser k-mesh as a check (10 atoms, 1,350 k-points): 92 s on 4 vCPUs (Intel Xeon).", "r²SCAN single point (10 atoms, 648 k-points): 27 s on 16 vCPUs (AMD EPYC).", "Together these used 29 vCPU-minutes."]}}